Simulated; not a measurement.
{"formula": "Rb3Na2InF9", "space_group": "P-3m1", "property": "relaxed structure and formation energy", "method": {"name": "r²SCAN", "program": "dft", "known_error": "On oxides and halides in our tests, it missed measured formation enthalpies by 0.07 eV per atom and volumes by 1% on average. Its competing phases and elements may have used any of our builds. Put on one zero, their energies agreed within 0.13 meV per atom in nine of ten, but about one magnetic run in fifty ended in another state."}, "notes": ["A learned potential took the relaxation's first steps, and DFT finished it. No distortion of lower symmetry was looked for, except any that an order of spins or orbitals brings, so the crystal may be unstable against one.", "The hull is built from a list of measured and predicted phases of these elements, in the same method. Most of those were relaxed by a learned potential and then loosely by DFT, which in a few left the potential's cell as it was.", "The states at the Fermi level are averaged over about 0.1 eV.", "A label such as Rb1 counts that element's sites, in the structure's order.", "The formation energy is relative to bcc Rb, bcc Na, tetragonal In and F₂ molecules.", "Our list of phases has no other structure of this formula, so none was compared.", "r²SCAN can give a metal moments that are too large, or that the real one lacks, and can choose the wrong order."], "caution": "Some of these results are doubtful; see the notes after them.", "values": {"formation_energy_eV_per_atom": -2.77, "energy_above_hull_meV_per_atom": 41, "cohesive_energy_eV_per_atom": 3.75, "band_gap_eV": 0.0, "states_at_fermi_level_per_eV_per_atom": 0.28, "unenhanced_sommerfeld_coefficient_mJ_per_K2_per_mol_of_atoms": 0.67, "density_g_per_cm3": 3.97, "volume_Å3_per_atom": 16.42, "magnetic_order": "ferromagnetic", "kind_of_order_is_decided_in_this_method": false, "net_moment_μB_per_formula_unit": 1.0, "dimensions_of_bonding": 3, "is_polar": false, "nearest_neighbours_Å": {"In–F": 2.07, "Na–F": 2.2, "Rb–F": 3.03}, "neighbours": {"Rb1": "12 F (6 at 3.03 and 6 at 3.15 Å) [RbF₁₂ cuboctahedron]", "Rb2": "12 F (6 at 3.04, 3 at 3.06 and 3 at 3.14 Å) [RbF₁₂ cuboctahedron]", "Na": "6 F (3 at 2.20 and 3 at 2.25 Å) [NaF₆ octahedron, angles 85 to 92°]", "In": "6 F at 2.07 Å [InF₆ octahedron]", "F1": "2 Na at 2.25 Å (180° apart) and 4 Rb (2 at 3.03 and 2 at 3.06 Å)", "F2": "1 In at 2.07 Å, 1 Na at 2.20 Å and 4 Rb (2 at 3.04, 1 at 3.14 and 1 at 3.15 Å)"}, "shortest_distances_of_other_pairs_Å": {"Rb–Na": 3.67, "Rb–In": 3.75}, "lowest_mixture_of_other_formulas": [{"formula": "Rb2NaInF6", "space_group": "Fm-3m", "share_of_atoms": 0.667, "formation_energy_eV_per_atom": -3.015, "structure_is_from": "the Materials Project"}, {"formula": "RbF2", "space_group": "I4/mmm", "share_of_atoms": 0.2, "formation_energy_eV_per_atom": -2.038, "structure_is_from": "Alexandria"}, {"formula": "NaF", "space_group": "Fm-3m", "share_of_atoms": 0.133, "formation_energy_eV_per_atom": -2.951, "structure_is_from": "the Materials Project"}], "energy_above_that_mixture_meV_per_atom": 41}, "structure": {"cell": {"a": 6.065, "c": 7.731}, "sites": [["Rb", "1a", 0, 0, 0], ["Rb", "2d", "1/3", "2/3", 0.325], ["Na", "2d", "1/3", "2/3", 0.8164], ["In", "1b", 0, 0, 0.5], ["F", "3e", 0.5, 0, 0], ["F", "6i", 0.1602, 0.8398, 0.6559]], "relaxed_in": "r²SCAN", "before_relaxation": {"source": "a calculated one from the Alexandria database", "space_group": "P-3m1", "cell": {"a": 6.211, "c": 7.85}, "sites": [["Rb", "1a", 0, 0, 0], ["Rb", "2d", "1/3", "2/3", 0.3191], ["Na", "2d", "1/3", "2/3", 0.8173], ["In", "1b", 0, 0, 0.5], ["F", "3e", 0.5, 0, 0], ["F", "6i", 0.1589, 0.8411, 0.6563]]}}, "notes_on_the_results": {"notes": ["Through its 6 F, Na shares corners with 3 Na (Na–F–Na 180°) and 3 In. Through its 6 F, In shares corners with 6 Na. That count leaves out Rb.", "The magnetic order is undecided, since the lowest states are too close to rank with confidence.", "Its Fermi level lies about 0.1 eV below a gap of about 6.4 eV, with 1 hole between them for every 15 atoms. The crystal's carriers and moments are those of holes in its anions' p bands. A functional without exact exchange spreads such holes too far, and so can a hybrid on the same symmetric structure. A real crystal would probably trap them, on single anions or in bonds between two, and not be a magnetic metal."]}, "run_times": {"relaxation_and_ground_state": ["The learned potential PET-MAD, first guess at the structure, which DFT may not use (15 atoms): 11 s on 4 vCPUs (AMD EPYC).", "r²SCAN single point, 4 runs (15 atoms): from 9 s (36 k-points, spin-polarised) to 16 s (144 k-points, spin-polarised, light settings) on 4 vCPUs (AMD EPYC), summing to 49 s.", "r²SCAN single point, 8 runs (spin-polarised): from 8 s (15 atoms, 486 k-points) to 41 s (30 atoms, 72 k-points, light settings) on 16 vCPUs, summing to 2.2 min.", "r²SCAN relaxation (15 atoms, 144 k-points, spin-polarised, 7 steps): 10 s on 16 vCPUs (AMD EPYC).", "r²SCAN single point with band energies, 2 runs (15 atoms, 486 k-points, spin-polarised): 8 s (bands at 19 k-points) and 16 s (bands at 117 k-points) on 16 vCPUs (AMD EPYC).", "Together these used 49 vCPU-minutes."]}}